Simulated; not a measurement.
{"formula": "Na3Sc2TiS6", "space_group": "C2/m", "property": "effective masses", "method": {"name": "r²SCAN without spin–orbit coupling or phonons, as the bare bands' conductivity masses, averaged over each edge's carriers at 300 K", "program": "The DFT code and BoltzTraP2 26.3.1", "known_error": "We have no test on magnets or on bands as narrow as its holes', whose masses depend strongly on the functional, and whose real carriers often hop as small polarons."}, "notes": ["A carrier's mass is the harmonic mean over directions.", "The distance to the next band is the least at one k-point, among the states within 0.1 eV of the edge.", "The masses are averaged over magnetic domains.", "The moments are held in their order, which a real crystal may have lost at 300 K. Another order, even of nearly the same energy, can halve or double a heavy mass.", "The remaining notes are on the crystal's structure and ground state.", "r²SCAN can choose the wrong magnetic order, or give one to a crystal that really has none."], "caution": "Some of these results are doubtful; see the notes after them.", "values": {"electron_mass_mₑ": 1.3, "electron_masses_by_direction_mₑ": {"at 13° from a": 0.85, "along b": 1.5, "at 13° from the normal to the ab plane": 1.8}, "electron_density_of_states_mass_mₑ": 2.3, "effective_density_of_conduction_states_at_300_K_per_cm3": 8.5e+19, "distance_to_the_next_conduction_band_of_its_spin_eV": 0.07, "hole_mass_mₑ": 30, "hole_masses_by_direction_mₑ": {"along b": 27, "at 3° from the normal to the ab plane": 31, "at 3° from a": 35}, "hole_density_of_states_mass_mₑ": 15, "effective_density_of_valence_states_at_300_K_per_cm3": 1.4e+21, "distance_to_the_next_valence_band_of_its_spin_eV": 1.21}, "structure": {"cell": {"a": 6.434, "b": 11.162, "c": 6.898, "beta": 107.88}, "sites": [["Na", "2a", 0, 0, 0], ["Na", "4g", 0, 0.3325, 0], ["Sc", "4h", 0, 0.1691, 0.5], ["Ti", "2d", 0, 0.5, 0.5], ["S", "4i", 0.247, 0, 0.7124], ["S", "8j", 0.237, 0.3363, 0.717]], "relaxed_in": "r²SCAN", "starting_structure": "a calculated one from the Alexandria database"}, "ground_state": {"method": "r²SCAN", "program": "dft", "energy_above_hull_meV_per_atom": 13, "magnetic_order": "antiferromagnetic"}, "notes_on_the_results": {"notes": ["The gap of these bands, 0.47 eV, is well under HSE06's, 1.93, but HSE06 can overstate the gaps of such compounds, so either may be the nearer.", "The real crystal may be a metal, without these band edges.", "The magnetic cell is twice as large as the crystal's primitive cell. That folds the bands, so the next band can be the same one, brought from another wavevector.", "The remaining notes are on the crystal's structure and ground state.", "Without a U, the gap in r²SCAN of a compound with moments on an open d shell can be several times too narrow."]}, "run_times": {"this_property": ["r²SCAN single point with band energies, 5 runs (24 atoms, 90 k-points, spin-polarised): from 79 s (bands at 61 k-points) to 2.7 min (bands at 291 k-points) on 16 vCPUs (Intel Xeon), summing to 10 min.", "BoltzTraP2, band interpolation and Boltzmann transport (24 atoms, 8 bands, 578 irreducible k-points): 8 s on 4 vCPUs (AMD EPYC).", "Together these used 2.7 vCPU-hours."]}}